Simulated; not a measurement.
{"material": "amorphous Ge₈₂Zn₁₃Si₅ oxide", "family": "optical oxide films and glasses", "design": {"base": "Ge", "second": "Zn", "second_percent": 13, "third": "Si", "third_percent": 5, "fourth": null, "fourth_percent": 0}, "nominal_atomic_percent": {"Ge": 28.57, "O": 65.16, "Si": 1.74, "Zn": 4.53}, "method": "One cell of this glass, which learned potentials quenched from the melt and DFT then relaxed. One cell's values scatter about the glass's. Springs kept the hot anions from pairing. So fast a quench leaves more disorder than a real glass has, and the composition may really crystallise or unmix. VASP then calculated the cells in r²SCAN+rVV10 at one k-point, without spin. A cell counts as relaxed if no force is over 0.15 eV/Å. A learned potential proposes how the ions follow a strain or a field, and directions in which it slides are pinned. That can leave one cell's modulus a fifth too high. The moduli are Voigt's averages, an upper bound. Neighbours are counted within 1.32 times the cation's usual distance to its three nearest anions, and their means are over the cations. The mean bond length averages each kind of bond's median. The formation energy is from the elements' crystals and molecules, whose runs had their own cutoff and k-meshes, with no correction. The electrons' responses are plain r²SCAN's. The spectrum is of independent electrons on a finer mesh, with the empty bands raised by HSE06's shift. Tauc's line is fitted where α is 30,000 to 200,000 per cm, and no gap is given where it ends well below the cells' lowest transitions. The index is at 633 nm, from ε∞ in a finite field, with that spectrum's dispersion.", "check_against_measurements": {"summary": "Against measurements on dense films and bulk glasses of oxides and oxynitrides, this method's mean error, and its root-mean-square error in a change, were: density 1% low and 5% (45 cases); Young's modulus 18% low and 21% (29 cases); index 1% high and 3% (34 cases); dielectric constant κ 3% low and 37% (76 cases); Tauc gap 13% low and 23% (31 cases, and 1 with no value). Over amorphous materials of all sorts, they were 1% high and 2% for 50 bond lengths, and 1% high and 13% for 53 coordination numbers. No formation energy or thermal conductivity was compared.", "properties": {"density": {"bar": "met", "least_change_taken_as_resolved": "12%"}, "Young's modulus": {"bar": "missed, with an error in a change of 21% (23% among films), against a bar of 11% and 64% for predicting no change", "least_change_taken_as_resolved": "26%"}, "refractive index": {"bar": "missed, with an error in a change of 4.1% among films, against a bar of 3.5% and 19% for predicting no change", "least_change_taken_as_resolved": "7%"}, "dielectric constant κ": {"bar": "missed, with an error in a change of 37% (45% among films), against a bar of 15% and 90% for predicting no change", "least_change_taken_as_resolved": "57%"}, "Tauc gap": {"bar": "missed, with an error in a change of 23%, against a bar of 9% and 39% for predicting no change", "least_change_taken_as_resolved": "26%"}, "mean bond length": {"bar": "missed, with an error in a change of 2.7% among films, against a bar of 2% and 22% for predicting no change", "least_change_taken_as_resolved": "4%"}, "mean coordination number": {"bar": "missed, with an error in a change of 13% (15% among films), against a bar of 10% and 69% for predicting no change", "least_change_taken_as_resolved": "17%"}}}, "atoms_in_the_cell": {"Ge": 29, "O": 65, "Si": 1, "Zn": 5}, "density_g_per_cm3": 4.023, "youngs_modulus_gpa": 46.441, "mean_coordination": 4.143, "mean_bond_length_angstrom": 1.79, "formation_energy_ev_per_atom": -1.731, "static_dielectric_constant": 7.385, "refractive_index": 1.704, "tauc_gap_ev": 4.438, "bulk_modulus_gpa": 25.311, "shear_modulus_gpa": 19.444, "electronic_dielectric_constant": 2.836, "hse06_gap_between_levels_at_gamma_ev": 3.894, "failures": [], "structure_from_the_learned_potential": {"cubic_cell_side_angstrom": 11.428, "positions_angstrom": {"Ge": [[8.609, 5.125, 3.581], [11.16, 1.61, 5.853], [7.16, 5.214, 8.248], [0.129, 1.622, 9.893], [3.208, 9.649, 7.507], [2.064, 3.479, 8.074], [0.237, 10.455, 7.851], [6.674, 10.7, 11.173], [5.259, 9.986, 5.108], [9.082, 2.68, 8.15], [2.821, 8.055, 2.59], [7.159, 8.516, 3.263], [4.363, 10.954, 2.206], [3.002, 6.048, 5.025], [8.794, 10.844, 2.033], [0.999, 6.301, 7.554], [5.038, 2.914, 7.424], [1.758, 3.845, 11.017], [8.723, 7.126, 1.398], [3.656, 5.67, 0.531], [8.776, 9.523, 7.27], [10.125, 7.358, 5.392], [7.461, 7.966, 9.919], [2.828, 7.814, 9.7], [2.151, 2.999, 4.076], [8.786, 1.792, 3.877], [11.094, 8.616, 2.626], [7.18, 0.691, 6.524], [1.854, 1.528, 1.368]], "O": [[10.319, 9.4, 8.055], [3.329, 11.071, 8.438], [1.161, 2.434, 2.676], [1.433, 6.879, 9.171], [2.776, 2.582, 0.322], [11.224, 8.231, 4.325], [5.813, 8.488, 4.354], [4.942, 11.245, 3.849], [4.716, 5.95, 5.18], [2.648, 7.571, 4.218], [10.481, 7.498, 1.456], [9.721, 5.779, 4.767], [4.886, 4.504, 0.391], [8.296, 10.53, 0.383], [3.723, 9.678, 5.833], [3.84, 6.75, 1.912], [2.459, 6.45, 6.617], [5.773, 3.626, 5.823], [8.653, 4.347, 8.581], [8.672, 7.549, 11.092], [8.796, 8.426, 5.883], [0.318, 0.125, 6.531], [4.01, 6.915, 10.724], [1.354, 8.816, 2.075], [1.947, 5.264, 0.581], [0.174, 3.233, 10.77], [10.125, 2.69, 6.746], [6.814, 6.438, 9.431], [1.174, 2.509, 5.454], [10.397, 10.218, 2.312], [7.032, 5.825, 6.613], [7.324, 1.405, 4.831], [5.522, 11.307, 0.963], [1.488, 9.276, 7.558], [6.587, 0.187, 9.759], [10.987, 6.977, 6.875], [4.134, 9.196, 2.092], [0.751, 4.568, 7.688], [6.479, 10.45, 6.237], [6.198, 8.983, 10.753], [7.69, 8.943, 8.513], [4.545, 2.184, 9.004], [5.366, 1.274, 6.631], [0.748, 0.772, 0.161], [1.308, 1.993, 8.593], [3.373, 3.438, 6.923], [10.22, 1.037, 4.497], [7.514, 2.053, 7.663], [7.546, 10.22, 3.111], [8.648, 5.429, 1.846], [2.202, 4.771, 4.139], [3.692, 2.325, 3.754], [9.856, 1.76, 9.42], [9.063, 3.462, 3.722], [5.722, 4.246, 8.482], [2.738, 4.214, 9.589], [2.783, 0.117, 1.82], [8.706, 11.249, 6.934], [8.641, 1.131, 2.265], [2.462, 9.044, 10.859], [3.892, 8.281, 8.384], [8.699, 7.707, 3.256], [6.928, 5.296, 4.048], [6.833, 7.749, 1.682], [0.294, 11.226, 9.445]], "Si": [[6.098, 5.183, 5.432]], "Zn": [[5.146, 8.026, 0.696], [4.926, 0.324, 8.972], [5.245, 1.95, 4.7], [4.783, 3.553, 10.244], [1.387, 10.489, 10.882]]}}, "structure_relaxed_by_dft": {"cubic_cell_side_angstrom": 11.306, "positions_angstrom": {"Ge": [[8.574, 5.068, 3.529], [11.05, 1.494, 5.846], [7.109, 5.157, 8.236], [0.109, 1.525, 9.847], [3.128, 9.415, 7.342], [1.993, 3.432, 7.97], [0.249, 10.239, 7.86], [6.552, 10.675, 10.934], [5.238, 9.826, 5.03], [8.989, 2.623, 8.112], [2.811, 7.989, 2.563], [7.13, 8.424, 3.107], [4.337, 10.871, 2.158], [2.971, 6.015, 5.03], [8.711, 10.782, 1.85], [0.958, 6.278, 7.534], [4.959, 2.928, 7.336], [1.653, 3.84, 10.906], [8.771, 7.009, 1.308], [3.635, 5.543, 0.614], [8.647, 9.456, 7.177], [10.057, 7.359, 5.318], [7.418, 7.927, 9.815], [2.82, 7.708, 9.663], [2.126, 2.965, 4.108], [8.73, 1.748, 3.829], [10.988, 8.521, 2.559], [7.076, 0.713, 6.47], [1.784, 1.532, 1.416]], "O": [[10.124, 9.29, 8.088], [3.143, 10.948, 8.09], [1.092, 2.43, 2.731], [1.385, 6.799, 9.179], [2.681, 2.557, 0.319], [11.149, 8.284, 4.288], [5.863, 8.356, 4.283], [4.902, 11.133, 3.817], [4.691, 5.977, 5.178], [2.531, 7.486, 4.172], [10.557, 7.274, 1.42], [9.711, 5.789, 4.641], [4.854, 4.363, 0.474], [8.212, 10.591, 0.182], [3.701, 9.385, 5.686], [3.832, 6.648, 1.969], [2.437, 6.446, 6.62], [5.731, 3.635, 5.75], [8.604, 4.294, 8.577], [8.72, 7.635, 10.945], [8.702, 8.42, 5.744], [0.296, 11.294, 6.495], [4.001, 6.773, 10.656], [1.379, 8.814, 2.018], [1.9, 5.223, 0.64], [0.083, 3.189, 10.657], [10.011, 2.612, 6.691], [6.808, 6.339, 9.479], [1.211, 2.392, 5.5], [10.302, 10.092, 2.066], [7.012, 5.8, 6.605], [7.241, 1.374, 4.751], [5.438, 11.297, 0.88], [1.413, 8.99, 7.447], [6.398, 0.204, 9.474], [10.814, 6.934, 6.843], [4.159, 9.103, 2.081], [0.683, 4.54, 7.598], [6.404, 10.329, 6.202], [6.131, 8.926, 10.633], [7.502, 8.803, 8.33], [4.38, 2.168, 8.879], [5.274, 1.281, 6.545], [0.625, 0.754, 0.279], [1.231, 1.944, 8.497], [3.309, 3.473, 6.808], [10.142, 0.943, 4.447], [7.397, 2.094, 7.583], [7.412, 10.144, 2.87], [8.612, 5.32, 1.785], [2.147, 4.731, 4.175], [3.661, 2.325, 3.665], [9.708, 1.616, 9.354], [9.022, 3.425, 3.799], [5.638, 4.226, 8.44], [2.654, 4.194, 9.488], [2.722, 0.099, 1.806], [8.622, 11.188, 6.87], [8.597, 1.184, 2.179], [2.526, 8.981, 10.796], [3.893, 8.175, 8.344], [8.749, 7.761, 3.069], [6.91, 5.346, 4.016], [6.8, 7.542, 1.603], [0.377, 11.011, 9.446]], "Si": [[6.076, 5.198, 5.4]], "Zn": [[5.118, 7.904, 0.671], [4.709, 0.296, 8.716], [5.219, 1.945, 4.601], [4.686, 3.466, 10.171], [1.281, 10.282, 11.075]]}}, "run_times": ["melt and quench on the learned potential PET-MAD-S 1.6 (with VASP's single points, to correct its pressure), 6 runs (98 to 101 atoms): 7,226 to 8,231 s each on 4 vCPUs (AMD EPYC).", "r²SCAN+rVV10 relaxation in VASP, 6 runs (98 to 101 atoms): 859 to 4,723 s each on 16 vCPUs (AMD EPYC, Intel Xeon).", "r²SCAN response to a field in VASP, 4 runs (98 to 101 atoms): 2,285 to 3,985 s each on 16 vCPUs (AMD EPYC, Intel Xeon).", "r²SCAN+rVV10 force constants in VASP, 4 runs (98 to 101 atoms): 1,073 to 2,053 s each on 16 vCPUs (AMD EPYC, Intel Xeon).", "r²SCAN+rVV10 elastic constants in VASP, 6 runs (98 to 101 atoms): 1,996 to 3,787 s each on 16 vCPUs (AMD EPYC, Intel Xeon).", "HSE06 levels in VASP, 4 runs (98 to 101 atoms): 355 to 480 s each on 16 vCPUs (AMD EPYC, Intel Xeon).", "r²SCAN optical spectrum in VASP, 4 runs (98 to 101 atoms): 829 to 1,125 s each on 16 vCPUs (AMD EPYC, Intel Xeon).", "r²SCAN response to a field in VASP (again, by damped steps, as the Born charges had missed their sum rule) (100 atoms): 3,002 s on 16 vCPUs (Intel Xeon)."]}